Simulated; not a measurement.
{"formula": "AgBiVO5", "space_group": "C2/c", "property": "band gap", "method": {"name": "HSE06, without phonons or spin–orbit coupling, but for the values that name the coupling", "program": "dft", "known_error": "In our tests HSE06 closed several narrow gaps, of up to 0.3 eV, and an optical one of 0.75 eV. A zero can also be false where the real crystal has a lower symmetry."}, "notes": ["The calculation keeps the crystal's symmetry, so it could miss a gap that needs orbitals or charges to order, or atoms to pair.", "The remaining notes are on the crystal's structure and ground state.", "r²SCAN puts Cu's and Ag's filled d levels too high, so such a compound's gap is typically 0.8 to 1.5 eV too narrow, and can close."], "caution": "The crystal's structure or ground state is in some doubt; see the notes after the results.", "values": {"band_gap_eV": 0.0, "band_gap_with_spin_orbit_eV": 0.0}, "structure": {"cell": {"a": 7.368, "b": 9.109, "c": 7.863, "beta": 114.2}, "sites": [["Ag", "4e", 0, 0.3321, 0.25], ["Bi", "4a", 0, 0, 0], ["V", "4e", 0, 0.6707, 0.25], ["O", "4e", 0, 0.0872, 0.25], ["O", "8f", 0.1045, 0.2198, 0.6369], ["O", "8f", 0.1781, 0.4392, 0.9107]], "relaxed_in": "r²SCAN", "starting_structure": "a calculated one from the Alexandria database"}, "ground_state": {"method": "r²SCAN", "program": "dft", "energy_above_hull_meV_per_atom": 88, "band_gap_eV": 0.0, "band_gap_with_spin_orbit_eV": 0.0, "magnetic_order": "none"}, "notes_on_the_results": {"notes": ["The valence and conduction bands overlap, by at least 0.10 eV.", "When HSE06 is made self-consistent with spin–orbit coupling, any gap is still under 0.05 eV.", "The remaining notes are on the crystal's structure and ground state.", "The crystal's relaxation moved far from the starting structure."]}, "run_times": {"this_property": ["HSE06 single point with band energies (16 atoms, 63 k-points, bands at 13 k-points): 33 s on 16 vCPUs (AMD EPYC).", "HSE06 single point (16 atoms, 63 k-points): 17 s on 16 vCPUs (AMD EPYC).", "HSE06+SOC single point with band energies (16 atoms, 63 k-points, bands at 2 k-points): 5.4 min on 32 vCPUs (Intel Xeon).", "Together these used 3.1 vCPU-hours."]}}